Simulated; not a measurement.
{"formula": "Na2NiPuO6", "space_group": "P2_1/c", "property": "magnetic ground state among collinear orders", "method": {"name": "r²SCAN+U (U = 2.4 eV on Ni and 1 eV on Pu)", "program": "dft", "known_error": "On oxides and halides with a U in our tests, it told rightly whether a magnet has a net moment or is an antiferromagnet in 158 of 184, missed measured ordered moments by 0.3 μB on average, and gave an order to 10 of 11 that really have none."}, "notes": ["The moments are spins alone, and a site's is that within a sphere whose radius is about 0.4 of its atom's shortest bond.", "A label such as O1 counts that element's sites, in the structure's order.", "The values with spin–orbit coupling rest on a further run, with no atom moved and the spins started along c. All the others leave it out. A small change in an actinide's spin doesn't show that the coupling matters little.", "The moments on plutonium are the spins alone, without the orbital moment, which opposes the spin and is usually as large or larger. The real moments on plutonium, and their order, may be quite different, or they may vanish.", "In our tests on oxides, the gap in r²SCAN with a U missed measured ones by 0.5 eV on average, and was about as often too wide as too narrow."], "caution": "Some of these results are doubtful; see the notes after them.", "values": {"magnetic_order": "ferromagnetic", "kind_of_order_is_decided_in_this_method": true, "net_moment_μB_per_formula_unit": 2.0, "magnetisation_T": 0.2, "site_moments_μB": {"Ni": 1.04, "Pu": 1.33, "O1": -0.14, "O2": -0.08, "O3": -0.14}, "with_spin_orbit": {"sizes_of_spin_moments_μB": {"Ni": 1.07, "Pu": 1.21}, "net_spin_moment_μB_per_formula_unit": 1.98}, "without_it_on_the_same_k_points": {"sizes_of_spin_moments_μB": {"Ni": 1.04, "Pu": 1.33}, "net_spin_moment_μB_per_formula_unit": 2.0}, "list_of_orders": [{"order": "parallel spins", "energy_meV_per_magnetic_atom": 0}, {"order": "spins opposed in half of the Ni–Pu pairs at 3.82 Å, none at 3.87 Å and none of the Ni–Ni pairs at 5.46 Å", "energy_meV_per_magnetic_atom": 2.5}, {"order": "spins opposed in all of the Ni–Pu pairs at 3.82 Å, none at 3.87 Å and none of the Ni–Ni pairs at 5.46 Å", "energy_meV_per_magnetic_atom": 5.3}, {"order": "Ni opposed to Pu (spins opposed in all of the Ni–Pu pairs at 3.82 Å, all at 3.87 Å and none of the Ni–Ni pairs at 5.46 Å) (1.0 μB on Pu)", "energy_meV_per_magnetic_atom": 47}]}, "structure": {"cell": {"a": 5.493, "b": 5.463, "c": 9.414, "beta": 125.81}, "sites": [["Na", "4e", 0.2417, 0.0329, 0.7456], ["Ni", "2a", 0, 0, 0], ["Pu", "2d", 0.5, 0, 0.5], ["O", "4e", 0.1596, 0.2214, 0.4583], ["O", "4e", 0.2567, 0.7221, 0.4563], ["O", "4e", 0.3205, 0.0237, 0.241]], "relaxed_in": "r²SCAN+U (U = 2.4 eV on Ni and 1 eV on Pu)", "starting_structure": "a calculated one from the Alexandria database"}, "ground_state": {"method": "r²SCAN+U", "program": "dft", "energy_above_hull_meV_per_atom": 104}, "notes_on_the_results": {"notes": ["By their coarse meshes of k-points, the list's energies can be several meV off.", "The pairs that O bridges at over 140° are Ni–O–Pu at 3.82 Å (153°) and 3.87 Å (154 to 155°).", "This is the lowest state found from 18 collinear starts. The list's distances and energies, per Ni or Pu atom, are from rougher runs with fewer k-points, on the structure relaxed from parallel spins. With the two compared states relaxed and with the full k-points, the best other state of short period (spins opposed in all of the Ni–Pu pairs at 3.82 Å, none at 3.87 Å and none of Ni–Ni at 5.46 Å) lies 4.6 meV per Ni or Pu atom higher. An order that turns over less often, as with two layers up and two down, or unevenly, as with one spin in four, lies closer to parallel spins, at +2.2 meV per Ni or Pu atom with the full k-points, but isn't counted as the best other state. The list leaves out further states, from +7.8 up.", "The electrons with a U may settle in several states, and this is the lowest that a search found in this cell."]}}